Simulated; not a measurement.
{"formula": "Rb2WBr2Cl4", "space_group": "I4/mmm", "property": "effective masses", "method": {"name": "r²SCAN+U+rVV10 without spin–orbit coupling or phonons, as the bare bands' conductivity masses, averaged over each edge's carriers at 300 K", "program": "The DFT code and BoltzTraP2 26.3.1"}, "notes": ["A carrier's mass is the harmonic mean over directions.", "The distance to the next band is the least at one k-point, among the states within 0.1 eV of the edge.", "Spin–orbit coupling on its heavy atoms can change the masses markedly.", "Spin–orbit coupling splits a degenerate valence top, and can make the holes' density-of-states mass lighter.", "The moments are held in their order, which a real crystal may have lost at 300 K. Another order, even of nearly the same energy, can halve or double a heavy mass.", "Values are capped at 50 mₑ. A heavier mass is only rough, and the interpolation's noise can make it far too light.", "These masses can depend strongly on the U, and with the same U two codes differed by a quarter in one of our tests. Real carriers in such a crystal may hop as small polarons, which are left out.", "The remaining notes are on the crystal's structure and ground state.", "The magnetic orders were compared without spin–orbit coupling, which is strong on W, and can change which is lowest.", "r²SCAN+U+rVV10 can choose the wrong magnetic order, or give one to a crystal that really has none."], "caution": "Some of these results are doubtful; see the notes after them.", "values": {"electron_mass_mₑ": 2.1, "electron_masses_by_direction_mₑ": {"in the ab plane": 1.4, "along c": "over 50"}, "electron_density_of_states_mass_mₑ": 3.0, "effective_density_of_conduction_states_at_300_K_per_cm3": 1.3e+20, "distance_to_the_next_conduction_band_of_its_spin_eV": 0.97, "hole_mass_mₑ": 7.3, "hole_masses_by_direction_mₑ": {"in the ab plane": 7.8, "along c": 6.6}, "hole_density_of_states_mass_mₑ": 7.7, "effective_density_of_valence_states_at_300_K_per_cm3": 5.4e+20, "distance_to_the_next_valence_band_of_its_spin_eV": 0.0}, "structure": {"cell": {"a": 7.047, "c": 10.506}, "sites": [["Rb", "4d", 0, 0.5, 0.25], ["W", "2a", 0, 0, 0], ["Br", "4e", 0, 0, 0.2462], ["Cl", "8h", 0.2389, 0.2389, 0]], "relaxed_in": "r²SCAN+U+rVV10 (U = 3 eV on W)", "starting_structure": "a calculated one from the Alexandria database"}, "ground_state": {"method": "r²SCAN+U+rVV10", "program": "dft", "energy_above_hull_meV_per_atom": 0, "magnetic_order": "antiferromagnetic"}, "notes_on_the_results": {"notes": ["Electrons: 1.38 mₑ in the ab plane and 25000 along c, with a harmonic mean of 2.06. Their density-of-states mass, with all bands and valleys, is 2.98 mₑ. At the edge's own wavevector, the next band of its spin lies 0.97 eV higher. Among the states within 0.1 eV of the edge, that vertical distance is no smaller.", "Two bands of one spin meet at the valence top, to within 5 meV.", "The magnetic cell is twice as large as the crystal's primitive cell. That folds the bands, so the next band can be the same one, brought from another wavevector.", "The remaining notes are on the crystal's structure and ground state.", "The gap in r²SCAN+U+rVV10 may be too narrow, but a U on Mo or W can also open a gap in a crystal that is really a metal."], "on_the_method": {"known_error": "We have no test on magnets or on bands as narrow as its holes', whose masses depend strongly on the functional and the U, and whose real carriers often hop as small polarons."}}, "run_times": {"this_property": ["r²SCAN+U+rVV10 single point with band energies, 6 runs (18 atoms, 72 k-points, spin-polarised): from 16 s (bands at 18 k-points) to 2.5 min (bands at 320 k-points) on 16 vCPUs, summing to 6.5 min.", "BoltzTraP2, band interpolation and Boltzmann transport (18 atoms, 6 bands, 160 irreducible k-points): 3 s on 4 vCPUs (Intel Xeon).", "Together these used 1.7 vCPU-hours."]}}